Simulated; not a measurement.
{"formula": "Ti4CN3", "space_group": "P2/c", "property": "optical response and colour of a metal", "method": {"name": "r²SCAN", "program": "dft", "known_error": "In our tests on 21 metals, its reflectance near 633 nm missed the measured one by 4 percentage points in the median, but by 19 to 28 in copper, TiN and AuAl₂, and in an earlier test by 38 in VN."}, "notes": ["The spectrum is that of independent particles, without local fields or spin–orbit coupling. The free electrons' damping isn't calculated, but taken as 0.1 eV. The transitions between bands are smeared by 0.1 eV, and their lifetimes, which would smooth peaks and dips, are left out.", "A reflectance is a flat surface's at normal incidence, and the colour is that of its mirror reflection in daylight. They and ε are means over polarisations. The film is free-standing and has that mean ε, and the sunlight is AM1.5G. The sphere is far smaller than the wavelength, and a value for a range is a mean over photon energy. The dip is the lowest clear local minimum from 390 to 750 nm, and its place is only rough.", "The lowest plasmon is taken as the first energy at which ε₁ rises through zero with an ε₂ under 2, or under 5 if that zero is sharp. The strongest peak of energy loss can lie far higher."], "values": {"unscreened_plasma_energy_of_free_electrons_eV": 5.18, "least_unscreened_plasma_energy_over_polarisations_eV": 3.25, "polarisation_of_plasmon_and_onset": "in the direction in which the crystal conducts best", "lowest_plasmon_eV": 2.17, "interband_onset_eV": null, "width_of_clear_window_above_plasmon_eV": 0.0, "reflectance_percent": {"450 nm": 26, "550 nm": 19, "633 nm": 62, "650 nm": 68}, "permittivity_at_633_nm": {"ε1": -3.9, "ε2": 2.9}, "dip_in_reflectance": {"wavelength_nm": 540, "reflectance_percent": 18}, "interband_ε2": {"0.5 eV": 128, "0.75 eV": 44, "1 eV": 17, "1.25 eV": 8.1, "1.5 eV": 4.4, "2 eV": 2.5, "3 eV": 6.2, "5 eV": 9.4}, "plasmonic_quality_−ε1/ε2_at_633_nm": 1.4, "colour_CIELAB": {"L*": 60, "a*": 33, "b*": 6, "C*": 33}, "sunlight_absorbed_by_an_opaque_piece_percent": 36, "daylight_through_a_10_nm_film_percent": 70, "width_of_hyperbolic_range_eV": 0.0, "absorption_of_a_small_sphere_in_water_um2_per_um3": {"400 to 700 nm": 28, "700 to 1350 nm": 4.3}, "mean_interband_ε2_from_800_to_2500_nm": 32}, "structure": {"cell": {"a": 5.219, "b": 6.016, "c": 5.211, "beta": 109.49}, "sites": [["Ti", "4g", 0.244, 0.1228, 0.0018], ["Ti", "4g", 0.2511, 0.3716, 0.4928], ["C", "2e", 0, 0.1259, 0.25], ["N", "2e", 0, 0.623, 0.25], ["N", "2f", 0.5, 0.3764, 0.25], ["N", "2f", 0.5, 0.8731, 0.25]], "relaxed_in": "r²SCAN", "starting_structure": "a calculated one from the Alexandria database"}, "ground_state": {"method": "r²SCAN", "program": "dft", "energy_above_hull_meV_per_atom": 0, "magnetic_order": "none"}, "notes_on_the_results": {"notes": ["The free electrons' plasma energy is 5.18 eV (6.0 at 50° from c, 5.8 along b and 3.3 at 31° from a). The plasmon is given for light polarised in the direction in which the crystal conducts best. With the transitions between bands, the lowest plasmon lies at 2.17 eV, where that polarisation's ε₁ rises through zero and ε₂, with the free electrons' part, is 2.7. With such a loss a zero counts only if its width is under a fifth of its energy, and this one's width is 0.35 eV.", "Up to 8 eV, the mean ε₂ of the transitions between bands has a local peak of 11 at 5.9 eV. For light polarised in the direction in which the crystal conducts best, the ε₂ of the transitions between bands is already over 1 at 0.3 eV, the lowest energy that is looked at, so no onset is given. It is over 1 at the plasmon, so no clear window, in which it would stay under 1, opens there.", "At 633 nm, depending on the polarisation, the reflectance runs from 61 to 63%, a contrast of 2 points.", "Between 0.5 and 5 eV, a small sphere of it in water absorbs with its most prominent peak at 1.98 eV, where its cross-section for each volume is 73 μm² per μm³ and ε is −3.1 + 2.6i for the polarisation that absorbs most. The sphere's plasmon needs ε₁ near −3.5 and a small ε₂.", "From 6.30 eV to 6.73 eV, ε₁ is negative for one polarisation and positive for another, and that is the widest of several such stretches. But to count as hyperbolic it has to be larger in size than ε₂ in both, and no such range is 0.05 eV wide. Within that stretch it comes nearest at 6.67 eV, where ε is −0.47 + 8.9i along b and 0.51 + 9.7i at 4° from a."]}, "run_times": {"this_property": ["r²SCAN single point with independent-particle optics (16 atoms, 392 k-points, 93 empty bands): 36 min on 16 vCPUs (AMD EPYC)."]}}